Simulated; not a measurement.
{"formula": "RbNbO(P2O7)", "space_group": "P2_1/c", "property": "effective masses", "method": {"name": "r²SCAN without spin–orbit coupling or phonons, as the bare bands' conductivity masses, averaged over each edge's carriers at 300 K", "program": "The DFT code and BoltzTraP2 26.3.1", "known_error": "We have no test on bands as narrow as its holes', whose masses depend strongly on the functional, and whose real carriers often hop as small polarons, while in our tests the electrons' masses of 12 semiconductors were 8% off HSE06's."}, "notes": ["A carrier's mass is the harmonic mean over directions.", "The distance to the next band is the least at one k-point, among the states within 0.1 eV of the edge.", "A density-of-states mass gives the effective density of states at 300 K, and can lie under the conductivity mass where a band isn't parabolic.", "Values are capped at 50 mₑ. A heavier mass is only rough, and the interpolation's noise can make it far too light.", "Coordinates of k are in the reciprocal axes of the conventional cell.", "The remaining notes are on the crystal's structure and ground state.", "A real form can lie above another if it is made at high pressure or temperature. DFT can also misrank two forms, as r²SCAN puts rutile above anatase, and hcp Co above bcc.", "In a wide-gap oxide of Ti, V, Nb, Ta, Mo or W, the gap in r²SCAN is typically 0 to 15% below the measured edge of absorption, by our tests."], "caution": "The crystal's structure or ground state is in some doubt; see the notes after the results.", "structure": {"cell": {"a": 5.206, "b": 12.035, "c": 13.001, "beta": 113.3}, "sites": [["Rb", "4e", 0.1999, 0.1279, 0.4585], ["Nb", "4e", 0.4188, 0.1119, 0.1756], ["P", "4e", 0.0964, 0.7009, 0.8368], ["P", "4e", 0.1186, 0.0688, 0.87], ["O", "4e", 0.0731, 0.1794, 0.7959], ["O", "4e", 0.0819, 0.2108, 0.1369], ["O", "4e", 0.1354, 0.5975, 0.9025], ["O", "4e", 0.172, 0.5231, 0.6526], ["O", "4e", 0.2779, 0.1069, 0.9871], ["O", "4e", 0.2725, 0.513, 0.3249], ["O", "4e", 0.3713, 0.7454, 0.346], ["O", "4e", 0.465, 0.621, 0.1809]], "relaxed_in": "r²SCAN", "starting_structure": "a calculated one from the Materials Project"}, "values": {"electron_mass_mₑ": 2.8, "electron_masses_by_direction_mₑ": {"along a": 0.97, "along b": "over 50", "normal to the ab plane": "over 50"}, "electron_density_of_states_mass_mₑ": 9.6, "effective_density_of_conduction_states_at_300_K_per_cm3": 7.5e+20, "conduction_bottom_at": "zone-boundary point k = (0, 0, 0.5)", "distance_to_the_next_conduction_band_eV": 0.0, "hole_mass_mₑ": 15, "hole_masses_by_direction_mₑ": {"at 7° from a": 8.1, "at 7° from the normal to the ab plane": 26, "along b": 29}, "hole_density_of_states_mass_mₑ": 11, "effective_density_of_valence_states_at_300_K_per_cm3": 9.5e+20, "valence_top_at": "Γ", "distance_to_the_next_valence_band_eV": 0.0}, "ground_state": {"method": "r²SCAN", "program": "dft", "energy_above_hull_meV_per_atom": 14, "magnetic_order": "none"}, "notes_on_the_results": {"notes": ["The conduction band comes within 0.02 eV of its bottom at Γ too.", "Electrons, whose edge lies at the zone-boundary point k = (0, 0, 0.5): 0.97 mₑ along a, 57 along b and 660 normal to the ab plane, with a harmonic mean of 2.85. Their band comes within 0.02 eV of that edge at Γ, where the gap counts as direct. Their density-of-states mass, with all bands and valleys, is 9.62 mₑ. Two bands meet at the edge, to within 5 meV.", "The remaining notes are on the crystal's structure and ground state.", "The crystal lies 14 meV per atom above another structure of this formula, one from OQMD in space group C2/m."]}, "run_times": {"this_property": ["r²SCAN single point with band energies, 6 runs (48 atoms, 12 k-points): from 8 s (bands at 2 k-points) to 3.0 min (bands at 320 k-points) on 16 vCPUs (AMD EPYC), summing to 8.6 min.", "BoltzTraP2, band interpolation and Boltzmann transport (48 atoms, 18 bands, 254 irreducible k-points): 6 s on 4 vCPUs (AMD EPYC).", "Together these used 2.3 vCPU-hours."]}}